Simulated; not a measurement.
{"formula": "Sc5Ga3", "space_group": "P6_3/mcm", "property": "relaxed structure and ground state", "method": {"name": "BLYP", "program": "dft", "in_general": "The crystal is relaxed with density functional theory in a plane-wave PAW code, using BLYP, a GGA functional, with spin. DFT starts from a learned potential's guess (PET-MAD or PET-OMat) where that lies near the starting structure, and from the starting structure too where the guess goes far. A few collinear magnetic orders are tried wherever a moment survives, and the relaxation keeps the starting symmetry unless such an order lowers it. All this is at 0 K, for perfectly ordered crystals, without zero-point energy, spin–orbit coupling, a Hubbard U or long-range dispersion forces."}, "values": {"volume_Å3_per_atom": 22.07, "density_g_per_cm3": 4.08, "formation_energy_eV_per_atom": -0.495, "band_gap_eV": 0.0, "magnetic_order": "none"}, "structure": {"cell": {"a": 8.169, "c": 6.112}, "sites": [["Sc", "4d", "1/3", "2/3", 0], ["Sc", "6g", 0.2588, 0, 0.25], ["Ga", "6g", 0.6135, 0, 0.25]], "relaxed_in": "BLYP", "starting_structure": "a calculated one from the Materials Project", "before_relaxation": {"space_group": "P6_3/mcm", "cell": {"a": 8.092, "c": 5.948}, "sites": [["Sc", "4d", "1/3", "2/3", 0], ["Sc", "6g", 0.2447, 0, 0.25], ["Ga", "6g", 0.603, 0, 0.25]]}}, "notes_on_the_results": {"notes": ["Relaxed Sc₅Ga₃: space group P6_3/mcm, 16 atoms in the primitive cell, 22.07 Å³ per atom, 4.08 g/cm³", "Neighbours: Sc1 has 6 Ga at 2.96 Å and 8 Sc (2 at 3.06 and 6 at 3.43 Å). Sc2 has 5 Ga (2 at 2.79, 1 at 2.90 and 2 at 3.23 Å) and 10 Sc (4 at 3.43, 2 at 3.66 and 4 at 3.72 Å). Ga has 9 Sc at 2.79 to 3.23 Å. The shortest Ga–Ga distance is 3.57 Å.", "Formation energy: −0.495 eV per atom, from hcp Sc (space group P6_3/mmc) and α-Ga (space group Cmce).", "Magnetism: no moments. No lower state came from starting with parallel or opposed spins.", "Band gap (BLYP): none, so it is a metal. The density of states at the Fermi level, averaged over about 0.1 eV, is 0.90 per eV per atom."]}, "run_times": {"this_calculation": ["The learned potential PET-MAD, first guess at the structure, which DFT may not use (16 atoms): 12 s on 4 vCPUs (Intel Xeon).", "BLYP single point, 11 runs (16 atoms): from 9 s (150 k-points, light settings) to 46 s (150 k-points, spin-polarised, light settings) on 4 vCPUs, summing to 5.1 min.", "BLYP single point, 7 runs (spin-polarised, light settings): from 11 s (16 atoms, 150 k-points) to 51 s (32 atoms, 108 k-points) on 16 vCPUs, summing to 3.5 min.", "BLYP relaxation (16 atoms, 150 k-points, 10 steps): 33 s on 16 vCPUs (Intel Xeon).", "BLYP single point with band energies (16 atoms, 175 k-points, bands at 78 k-points): 8 s on 16 vCPUs (AMD EPYC).", "Together these used 87 vCPU-minutes."]}}